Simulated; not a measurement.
{"formula": "Fr2CdBr2Cl2", "space_group": "I4/mmm", "property": "spin–orbit splittings at the band edges", "method": {"name": "r²SCAN with spin–orbit coupling", "program": "dft", "known_error": "In our tests on 11 semiconductors with no atom heavier than tellurium, r²SCAN's split-off energies were typically 5% under the measured ones (in Carrier and Wei, arXiv:cond-mat/0403409), while its gaps are usually too narrow, and its spin splittings have had only one test against measurement (Sakano et al., arXiv:1205.3005)."}, "notes": ["The bands, and so the gap, were made self-consistent with spin–orbit coupling, with no atom moved.", "The crystal has an inversion, which with time reversal keeps every level twofold, so no band's spins are split.", "Coordinates of k are in the reciprocal axes of the conventional cell.", "The remaining notes are on the crystal's structure and ground state.", "Nearly all the compounds of Fr from which the hull is built are copies of like elements' compounds, so a missing competing phase is likelier than usual.", "The gap of a halide in r²SCAN+rVV10 is typically 25 to 35% too narrow, by our tests.", "With spin–orbit coupling a gap in r²SCAN+rVV10 is usually too narrow, so it needn't be nearer the real one than the gap without."], "caution": "Some of these results are doubtful; see the notes after them.", "structure": {"cell": {"a": 5.338, "c": 17.688}, "sites": [["Fr", "4e", 0, 0, 0.3623], ["Cd", "2a", 0, 0, 0], ["Br", "4e", 0, 0, 0.1541], ["Cl", "4c", 0, 0.5, 0]], "relaxed_in": "r²SCAN+rVV10", "starting_structure": "a guess, made by putting other elements into another crystal's structure, with its cell estimated from like compounds, by learned potentials and a fit to DFT's volumes"}, "values": {"r²SCAN_gap_without_the_coupling_eV": 3.39, "r²SCAN_gap_with_the_coupling_eV": 3.26, "valence_top_at": "zone-boundary point k = (0.5, 0.5, 0)", "conduction_bottom_at": "Γ", "valence_spin_splitting_meV": 0, "valence_spin_splitting_coefficient_α_eV_Å": 0, "conduction_spin_splitting_meV": 0, "conduction_spin_splitting_coefficient_α_eV_Å": 0}, "ground_state": {"method": "r²SCAN+rVV10", "program": "dft", "energy_above_hull_meV_per_atom": 0, "magnetic_order": "none"}, "notes_on_the_results": {"notes": ["Without the coupling, the valence edge at the zone-boundary point k = (0.5, 0.5, 0) has three levels within 214 meV. With it, the second pair of levels there lies 231 meV lower than the first, and the third 386 meV lower. The closest fit to one threefold level has a split-off energy of 269 meV, with the reverse of the coupling's sign in p orbitals. That doesn't count as a value, since without the coupling another level lies only 86 meV beyond them, and may be among those pairs.", "Without the coupling, the conduction edge isn't a threefold level that lies clear of the other bands, so it gets no split-off energy."]}, "run_times": {"this_property": ["r²SCAN single point, 2 runs (7 atoms): 9 s (36 k-points) and 15 s (147 k-points) on 4 vCPUs (Intel Xeon).", "r²SCAN single point with band energies, 2 runs (7 atoms, 36 k-points): 17 s (bands at 24 k-points) and 24 s (bands at 50 k-points) on 4 vCPUs (Intel Xeon).", "r²SCAN+SOC single point with band energies (7 atoms, 36 k-points, with a search for the band edges over many further k-points): 31 s on 16 vCPUs (AMD EPYC).", "Together these used 13 vCPU-minutes."]}}